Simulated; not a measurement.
{"film": "amorphous In–Sn oxide (In:Sn = 5:1)", "defect": "a proton", "series": "Protons in whole cells of amorphous oxides, from film to film", "method": "Plane-wave PAW DFT in our DFT code, at the one k-point (¼, ¼, ¼) and at the film's own fixed lattice. r²SCAN found the structures, with the middle of a smooth cutoff at 330 eV in the searches and then at 540 eV. HSE06, DD-PBE0 and HISS are single points at those structures, at 510 eV. DD-PBE0 has 1/ε∞ = 0.242 of exact exchange, by the film's calculated ε∞, and HISS is a double range-separated hybrid. An even number of electrons was relaxed without spin, and then tested for a lower magnetic state in r²SCAN, but not in the hybrids. \"HSE06, relaxed\" has each structure converged again in HSE06. The search alone was at the k-point (½, ½, ½). A site is named by the metals about its O in the perfect film. The proton was relaxed from three starts on every O, and from more on the lower ones, with no anneal of the film. The hydride was relaxed in holes throughout the cell, and again about the lowest. A minimum or a hop wasn't kept if its atoms that move over 0.5 Å are 20 or more, and form a chain across the cell, and so join their own images. A glass can relax for good when it's disturbed. So at low or limiting minima the defect was undone and the film relaxed, and any gain of over 0.05 eV was added back there, and at each minimum that is nearer to that film than to the first. That test can miss a gain, so a low site may still owe some of its depth to one. It can also find a gain that a form hadn't taken, which puts that form too high. At −1, H was also searched throughout the cell as a hydroxyl beside two electrons that metals trap, mostly by drawing two metals together as the O between them made way, or by making room for a lone pair on any Sn, Sb or Ge. That search was at (¼, ¼, ¼), and passed over any form whose undoing left the glass itself lower. Each such form has its own correction for images. It had no hops, so how fast it arises is unknown. The table's energies are r²SCAN single points at 540 eV on the search's structures. An O's lowest minimum may also be one that the search for hops came upon, and the low sites were searched hardest. The cell's lowest were relaxed again at 540 eV. A formation energy has the Fermi level at the same method's conduction edge, with the atoms at rest, counts O from ½O₂ and H from ½H₂, and has Kumagai and Oba's correction for a charge's images, as the mean over the cell's converged structures at that charge. The level is the Fermi level at which the lowest forms that were found at the two charges tie, wherever they lie in the cell. It's counted from that edge, so one in the gap is negative. Lengths, charges and harmonic wavenumbers are r²SCAN's. A metal counts as bonded to O and to H within 2.65 and 2.45 Å for In and 2.6 and 2.35 Å for Sn. A bond to O is broken or made if it passes that by 0.15 Å on both sides.", "film's_making": "The film is modelled by 6 cubic and periodic cells of 155 atoms, with no surface and no hydrogen of their own. They're fully oxidised (In at +3, Sn at +4), so no cation dopes them, and they have no carriers. A learned potential cooled each from a melt, at 30 K/ps from 1,900 to 700 K, at no pressure. Its cations began mixed at random, and cells so small can't show whether they would separate. 3 more of this film's cells were dropped for beginning to crystallise. r²SCAN relaxed the cells to zero pressure, though a cube keeps a shear stress, mostly of 1 to 2 GPa, and aged them: it put a vacancy (neutral, and +2) or a proton at each O, or a hydride beside each metal atom, relaxed, undid that and relaxed again, and kept forms that were over 0.04 eV lower with no O–O or metal–metal bond. A wider search can still find lower ones. A sputtered or ALD film isn't made so, and its structure may differ.", "known_errors": "The following tests are of the same methods in amorphous In–Ga–Zn oxides, and not in this film. In six cells of different compositions, r²SCAN's search for the proton went on with more starts at every O and about 70% more hops, which lowered the lowest site in one, by 0.06 eV. An anneal by a learned potential, of 32 ps at up to 900 K, then led to a deeper site in two, by 0.12 and 0.18 eV (9 and 15% of the long-range barrier), or in all six, by up to 0.5, if changes that span the cell count. None of those cells was of lowered density. Some of a site's depth in a hybrid may be a gain of the film's that r²SCAN lacks. The remaining tests were of defects at single sites in such films. Forms in five compositions were relaxed again in cells eight times as large, in r²SCAN at the lower cutoff and with no new search. Some bare vacancies then gave their electrons to the band, and fell by 0.4 to 1.5 eV (30% of r²SCAN's gap or more), so the small cell can hold forms that a film wouldn't. They were all three neutral ones whose filled level lay within 0.3 eV of the conduction edge, three of 13 from there to 0.7, and seven of nine at +1 within 0.6, but none of 13 deeper forms. With electrons kept at the defect, 39 levels moved by 0.05 eV (root mean square; 4% of that gap), and 81 formation energies by 0.06, but 20 others, in which more than five atoms move over 0.5 Å, by 0.18 (15%). At the same structures, 16 r²SCAN levels differed in VASP by 0.04 eV, and 40 formation energies by 0.07 (root mean squares; 3 and 5% of the gap). From each method's conduction edge, 29 levels lay on average 0.57 eV higher in r²SCAN than in the RPA with G₀W₀'s edge, and 0.40 higher in HSE06 (19 and 14% of G₀W₀'s gap). DD-PBE0's and HISS's differed from the RPA's by 2 and 5% of it (root mean squares), though their gaps are 17% wider. Those tests were made before the hydroxyl was searched at −1. With about twice the starts its energy stayed within 0.05 eV at 17 of 24 sites, fell at six, by up to 0.3 eV (about 25% of r²SCAN's gap), and rose at one, by 0.4. A site then also starts from the whole cell's other minima, which lowered about one in eight, by a median of 0.3 eV and up to 1.2. Others may be missed by as much. In cells eight times as large, 20 forms with two electrons trapped beside one H were relaxed again too. Five of the nine whose filled level lay over r²SCAN's conduction edge or within 0.3 eV of it gave them to the band, but none of 11 deeper ones. With their electrons kept, their levels moved by 0.05 eV (root mean square; 3% of r²SCAN's gap). With the hydroxyl, 13 r²SCAN levels differed in VASP by 0.02 eV (2% of the gap), and 11 lay on average 0.57 eV over the RPA's, HSE06's 0.36 over, DD-PBE0's 0.04 under and HISS's 0.06 over (19, 12, 1 and 2% of G₀W₀'s gap). The correction for images puts its whole charge at the H, which by a model of two point charges lowers its level by about 0.02 eV.", "lab_check": "Nothing that this method gives for defects in this film has been checked against measurements. Against six measured amorphous oxides with Sn or Mg, HSE06's gaps were on average 31% too narrow, and HISS's and DD-PBE0's 12 and 15% off (root mean squares). What follows is of the same method in oxides of In, Ga and Zn alone. We found no measured thermodynamic level or formation energy of this defect in an amorphous film, so those and their trends with composition are unchecked. r²SCAN and HSE06 make H a shallow donor in crystalline ZnO, In₂O₃ and β-Ga₂O₃, as H or muonium is observed to be, while DD-PBE0 and HISS put its (+1/−1) level 0.3 eV under β-Ga₂O₃'s conduction edge. In dense amorphous InGaZnO₄ each method makes the lowest H⁺ stabler than the lowest H⁻ up to the conduction edge, in all eight cells, and in HSE06 no neutral atom was stable at any of 58 sites, as measured carriers and muons imply. A hydroxyl beside two trapped electrons, which was searched after that check, is stabler than the cell's lowest H⁺ at the edge in one of them in DD-PBE0 and HISS, and in none in r²SCAN or HSE06. With no bar set, H⁻'s filled level there (at the 50 or so sites where it stood out from the valence band) was on average 27% shallower in HSE06 than a measured state that grows with H but may be OH's, and 3 to 6% deeper in HISS and DD-PBE0. Five of hydrogen's harmonic wavenumbers in crystalline ZnO and In₂O₃ were 5.3% from measured ones in r²SCAN (root mean square, with the stretches' anharmonicity taken out), which just misses our bar of 5%. HSE06's gap of amorphous InGaZnO₄ is 21% under measured ones, and DD-PBE0's and HISS's are 8 to 9% over.", "cell": {"name": "cell 6", "atoms": "In50 Sn10 O95", "side_Å": 12.69, "film's_density_g/cm³": 6.92, "defects_per_cm³": "5e+20"}, "table_in_r²SCAN": {"columns": "the O and its metals; and at its lowest minimum, H's distances to that O and to the next in Å, the furthest move of an atom of the film in Å, and the energy. Energies are in eV, over the table's lowest.", "rows": ["60 In4 1.000 1.60 0.4 0.92", "61 In3 0.977 2.19 0.6 0.32", "62 In2Sn2 1.028 1.53 0.8 1.72", "63 In4 0.987 1.64 0.8 1.02", "64 In3 0.983 2.10 0.4 0.61", "65 In3Sn 0.973 2.31 0.9 1.19", "66 InSn2 0.985 1.80 0.2 1.25", "67 In3Sn 1.056 1.40 0.8 0.40", "68 In4 1.043 1.41 0.7 0.88", "69 In3 0.978 2.07 0.3 1.04", "70 In4 0.991 1.66 0.3 0.51", "71 In2Sn 0.978 2.26 0.3 0.48", "72 In3Sn 0.973 2.03 0.7 0.53", "73 InSn2 1.051 1.50 0.4 0.83", "74 In2Sn 0.981 2.02 0.2 0.68", "75 In2Sn 0.970 2.51 0.4 1.16", "76 In3Sn 1.011 1.62 0.4 0.85", "77 In3 0.990 1.75 0.5 0.82", "78 InSn2 0.975 2.08 0.2 1.13", "79 In3Sn 0.990 1.70 0.6 0.63", "80 In2Sn 0.969 2.29 0.2 0.76", "82 In4 0.983 1.83 0.7 1.27", "83 In3Sn 1.018 1.63 0.4 1.94", "84 In3 0.994 1.76 0.4 0.24", "85 In3 0.966 2.23 2.2 0.61", "86 In2Sn 0.982 2.27 0.3 0.76", "87 In3 0.996 1.81 0.3 0.41", "88 In3 1.007 1.59 1.0 0.47", "89 In3Sn 0.980 1.83 0.4 1.59", "90 In4 1.002 1.60 0.7 1.07", "91 In3Sn 1.040 1.49 0.4 1.22", "92 In3Sn 0.979 2.12 0.5 1.29", "93 In2Sn 1.001 1.65 0.3 0.89", "94 In4 0.999 1.66 0.4 1.28", "95 In3 0.967 2.47 0.3 0.63", "96 In4 1.008 1.58 1.0 0.41", "97 In4 0.980 1.75 0.5 1.18", "98 In4 0.975 2.18 0.7 0.78", "99 In4 1.006 1.65 0.6 0.68", "100 In2Sn 0.995 1.94 0.5 0.88", "101 In2Sn 1.032 1.53 0.4 0.83", "102 In2Sn 0.980 1.92 1.0 0.56", "103 In3Sn 0.987 2.11 0.5 1.61", "104 In3Sn 0.974 2.27 0.4 1.42", "106 In4 0.997 1.73 0.6 0.59", "107 InSn2 1.012 1.59 0.6 1.13", "108 In2Sn 0.971 2.15 0.2 0.90", "109 In3 0.981 1.84 0.3 1.04", "110 In4 0.973 2.31 0.8 1.34", "111 In2Sn 0.992 1.92 1.4 0.71", "112 In3 0.980 2.15 0.5 0.91", "113 In4 1.029 1.48 0.4 1.41", "114 In4 1.003 1.59 0.6 1.59", "115 InSn2 1.017 1.51 0.8 0.84", "116 In4 1.010 1.55 0.8 0.58", "118 In3Sn 0.990 1.77 0.4 0.97", "120 In3Sn 1.019 1.59 0.7 1.16", "122 In3 0.998 1.74 0.3 0.31", "123 In4 1.001 1.71 0.6 0.94", "124 In2Sn 1.033 1.44 0.5 1.10", "125 In3 0.993 1.86 0.4 0.50", "126 In2Sn 0.988 1.64 0.9 0.64", "127 In5 1.007 1.59 0.7 1.44", "128 In3Sn 0.997 1.67 0.8 1.15", "129 In2Sn 0.972 2.00 0.3 1.06", "130 In3 1.003 1.60 0.5 0.32", "131 In4 1.008 1.63 0.3 0.82", "132 In4 1.041 1.50 0.9 1.06", "133 In3 1.028 1.50 0.9 0.34", "134 In2Sn 0.981 1.93 0.4 1.18", "135 In4 1.021 1.51 0.5 0.00", "136 In3Sn 0.982 1.94 0.9 1.23", "137 In2Sn2 0.985 1.95 0.8 1.53", "138 In4 1.016 1.55 1.1 0.76", "139 In3Sn 0.996 1.73 0.5 0.87", "141 In3Sn 0.988 1.91 0.6 1.08", "142 In3Sn 0.990 1.86 1.4 0.44", "143 In4 1.015 1.51 0.9 0.24", "144 In3Sn 0.994 1.78 1.0 1.15", "145 In4 0.985 1.76 0.6 0.73", "146 In2Sn 0.986 1.80 0.5 0.44", "147 In3Sn 1.012 1.73 0.8 1.51", "148 In3Sn 1.025 1.50 0.8 0.55", "149 In3 0.979 2.08 0.4 0.43", "150 In3Sn 1.052 1.48 0.6 1.32", "151 In3Sn 0.992 1.74 0.5 0.66", "152 In3Sn 1.020 1.63 0.7 1.28", "153 In3Sn 0.976 2.29 0.5 1.13", "154 In3 0.978 2.01 0.4 1.05"], "mean_eV": 0.9, "standard_deviation_eV": 0.39, "mean_by_metals_eV": {"In3": "0.59 at 17 sites", "In2Sn": "0.82 at 16 sites", "In4": "0.87 at 23 sites", "InSn2": "1.04 at 5 sites", "In3Sn": "1.09 at 25 sites"}}, "O_on_which_no_minimum_was_kept": {"In4": 3, "In2Sn": 2, "In3": 1}, "cell's_gap_eV": {"r²SCAN": 1.0, "HSE06": 1.96, "DD-PBE0": 2.58, "HISS": 2.93, "HSE06, relaxed": 2.05}, "lowest_at_charge_+1": [{"site": "O 135 (In4)", "its_metals_in_the_perfect_film_(and_how_many_O_each_has)": "In at 2.07 Å (6 O), In at 2.12 Å (5 O), In at 2.35 Å (6 O), In at 2.42 Å (6 O)", "hydrogen_is": "a hydroxyl", "hydrogen": [{"nearest_O_Å": 1.021, "next_O_Å": 1.51, "between_those_O_Å": 2.52, "nearest_O's_metals": "In at 2.12 Å (6 O), In at 2.19 Å (5 O), In at 2.63 Å (6 O)", "Bader_charge_e": 0.63}], "H's_wavenumbers_cm⁻¹": [2610, 1224, 1104], "film's_change": {"furthest_move": "O by 0.48 Å", "bonds_broken": "1 In–O", "bonds_made": "1 In–O"}, "atoms_within_3.5_Å_xyz": "H 0.00 0.00 0.00; O -0.35 0.94 0.17; O 0.54 -1.41 -0.07; O -0.37 -0.19 -2.53; In 1.64 0.65 1.87; In -1.34 1.43 -1.72; In -2.07 0.77 1.39; In -0.93 -2.00 -1.44; O -2.75 -0.95 -0.13; In 2.51 -1.46 -0.59; O 3.00 0.41 0.27; O -0.18 1.43 2.75; O -1.37 -1.73 2.22; In 0.28 -2.81 1.56; O 1.75 -1.40 2.34; O 1.61 2.80 1.19", "formation_energy_eV": {"r²SCAN": -1.76, "HSE06": -1.75, "DD-PBE0": -1.47, "HISS": -1.5, "HSE06, relaxed": -1.7}}, {"site": "O 84 (In3)", "its_metals_in_the_perfect_film_(and_how_many_O_each_has)": "In at 2.03 Å (5 O), In at 2.14 Å (5 O), In at 2.14 Å (5 O)", "hydrogen_is": "a hydroxyl", "hydrogen": [{"nearest_O_Å": 0.993, "next_O_Å": 1.77, "between_those_O_Å": 2.73, "nearest_O's_metals": "In at 2.11 Å (5 O), In at 2.35 Å (6 O), In at 2.43 Å (6 O)", "Bader_charge_e": 0.6}], "H's_wavenumbers_cm⁻¹": [3169, 1102, 939], "film's_change": {"furthest_move": "O by 0.41 Å"}, "atoms_within_3.5_Å_xyz": "H 0.00 0.00 0.00; O -0.54 -0.58 -0.60; O 0.77 0.72 1.42; In -2.46 -0.38 0.24; In 1.53 -1.26 1.76; In 0.69 -2.49 -1.22; O 2.64 -1.18 -0.15; In -0.76 0.24 -2.88; O -1.35 1.94 -1.88; O 0.99 -0.99 -2.68; O 0.65 -2.91 0.81; O -2.10 -0.31 2.26; In 0.19 2.97 -0.89; In 2.68 0.28 -1.66; O 1.53 1.96 -2.13; In -0.59 0.97 3.12", "formation_energy_eV": {"r²SCAN": -1.52, "HSE06": -1.42, "DD-PBE0": -1.15, "HISS": -1.06, "HSE06, relaxed": -1.38}}], "lowest_H⁻_at_charge_−1,_from_147_starts": [{"hydrogen_is": "H on metal", "hydrogen": [{"nearest_O_Å": 2.452, "its_metals": "In at 1.84 Å (6 O), In at 1.84 Å (5 O)", "Bader_charge_e": -0.42}], "H's_wavenumbers_cm⁻¹": [1757, 739, 555], "film's_change": {"furthest_move": "O by 0.28 Å"}, "atoms_within_3.5_Å_xyz": "H 0.00 0.00 0.00; In 1.46 -0.98 0.53; In -1.22 1.22 -0.64; O 0.06 -0.81 2.32; O 0.99 -1.51 -1.66; O 0.32 2.47 0.66; O -0.07 1.33 -2.51; O -2.32 -0.34 -1.61; O 2.80 0.66 -0.67; O -2.64 1.04 0.97; In -1.94 -0.23 2.44; O -1.99 -2.13 1.19; In 1.85 0.38 -2.57; O 2.61 0.20 2.01; In 2.48 2.05 0.89", "formation_energy_eV": {"r²SCAN": 1.52, "HSE06": 1.39, "DD-PBE0": 1.11, "HISS": 0.93, "HSE06, relaxed": 1.31}}, {"hydrogen_is": "H on metal", "hydrogen": [{"nearest_O_Å": 2.532, "its_metals": "In at 1.78 Å (5 O), In at 2.24 Å (6 O)", "Bader_charge_e": -0.42}], "H's_wavenumbers_cm⁻¹": [1621, 661, 608], "film's_change": {"furthest_move": "O by 1.54 Å", "move_over_0.5_Å": "1 O", "bonds_broken": "2 In–O", "bonds_made": "2 In–O"}, "atoms_within_3.5_Å_xyz": "H 0.00 0.00 0.00; In 0.98 -1.47 -0.14; In -1.58 0.91 1.30; O -0.91 2.36 0.01; O -2.69 -0.35 -0.04; O -0.62 0.70 -2.62; O 2.02 -1.11 1.68; O -1.26 -0.88 2.41; O -0.53 -2.85 0.52; O 2.43 -0.70 -1.69; O -0.43 -2.05 -2.21; O 0.52 1.27 2.78; In -2.19 -0.73 -2.08; In -2.47 -2.16 0.99; In 0.74 -0.78 3.27; In -0.62 2.69 -2.08", "formation_energy_eV": {"r²SCAN": 1.55, "HSE06": 1.36, "DD-PBE0": 1.09, "HISS": 0.86, "HSE06, relaxed": 1.31}}], "level_(+1/−1)_with_H⁻_alone_at_−1,_from_the_conduction_edge_eV": {"r²SCAN": 1.64, "HSE06": 1.56, "DD-PBE0": 1.28, "HISS": 1.18, "HSE06, relaxed": 1.5}, "methods_agree_on_its_sign": true, "lowest_hydroxyls_beside_two_trapped_electrons_at_charge_−1,_from_361_starts": [{"hydrogen_is": "a hydroxyl", "hydrogen": [{"nearest_O_Å": 0.986, "next_O_Å": 1.88, "between_those_O_Å": 2.78, "nearest_O's_metals": "Sn at 2.14 Å (6 O), In at 2.20 Å (6 O)", "Bader_charge_e": 0.62}], "trapped_electrons": {"of_the_highest_filled_level": "In with 4 O has 20% (and gains 0.63 e), In with 4 O has 13% (and gains 0.40 e)", "closest_of_those_metals": "In–In at 3.03 Å, against 3.65 in the perfect film"}, "H's_wavenumbers_cm⁻¹": [3356, 1203, 702], "film's_change": {"furthest_move": "O by 2.68 Å", "move_over_0.5_Å": "8 O and 5 In", "bonds_broken": "13 In–O", "bonds_made": "9 In–O and 1 Sn–O"}, "atoms_within_3.5_Å_xyz": "H 0.00 0.00 0.00; O -0.88 -0.43 0.12; O 1.85 0.07 0.31; O -0.42 2.15 -1.01; O 1.00 -1.73 -1.58; Sn -1.04 -1.71 -1.58; In -1.30 -0.11 2.26; O -1.17 0.00 -2.66; In -2.37 1.26 -1.40; Sn 2.38 -1.87 -0.07; O 0.52 0.82 2.97; O -2.02 1.87 1.79; In -0.50 3.19 0.74; In 2.99 1.39 -0.77; O -0.27 -2.11 2.67; In 2.43 0.20 2.49", "formation_energy_eV": {"r²SCAN": 1.0, "HISS": 0.82}, "notes": ["Here, in r²SCAN, the highest filled level lies over the conduction edge or within 0.3 eV of it, so in a larger cell the band may take its electrons.", "The film doesn't go back once this form is undone, but in r²SCAN stays 2.17 eV over where it began, which could hide a gain of its own."]}, {"hydrogen_is": "a hydroxyl", "hydrogen": [{"nearest_O_Å": 0.974, "next_O_Å": 1.9, "between_those_O_Å": 2.85, "nearest_O's_metals": "In at 2.19 Å (6 O), Sn at 2.22 Å (6 O), In at 2.63 Å (4 O)", "Bader_charge_e": 0.58}], "trapped_electrons": {"of_the_highest_filled_level": "In with 4 O has 17% (and gains 0.53 e), In with 4 O has 15% (and gains 0.51 e)", "closest_of_those_metals": "In–In at 2.73 Å, against 3.31 in the perfect film"}, "H's_wavenumbers_cm⁻¹": [3540, 965, 822], "film's_change": {"furthest_move": "O by 2.71 Å", "move_over_0.5_Å": "2 O and 1 In", "bonds_broken": "3 In–O", "bonds_made": "2 In–O and 1 Sn–O"}, "atoms_within_3.5_Å_xyz": "H 0.00 0.00 0.00; O 0.54 0.27 -0.76; O -1.28 -0.13 1.39; O 0.01 -2.46 -0.57; Sn -1.00 0.99 -2.19; O -2.25 -0.32 -1.26; In -1.76 -1.92 0.26; In 1.30 -1.49 -1.84; O -1.18 2.34 -0.70; In 2.52 0.59 0.94; In 0.40 0.97 2.61; In -2.69 1.44 0.34; In 0.77 3.17 -0.39; O 2.56 2.05 -0.55; O 0.20 -0.27 -3.32; O 0.79 2.85 1.72", "formation_energy_eV": {"r²SCAN": 1.18, "HSE06": 0.96, "DD-PBE0": 0.7, "HSE06, relaxed": 0.91}, "notes": ["Here, in r²SCAN and HSE06, the highest filled level lies over the conduction edge or within 0.3 eV of it, so in a larger cell the band may take its electrons.", "The film doesn't go back once this form is undone, but in r²SCAN stays 1.32 eV over where it began, which could hide a gain of its own."]}, {"hydrogen_is": "a hydroxyl", "hydrogen": [{"nearest_O_Å": 0.979, "next_O_Å": 2.11, "between_those_O_Å": 2.68, "nearest_O's_metals": "Sn at 2.16 Å (4 O), In at 2.17 Å (7 O)", "Bader_charge_e": 0.59}], "trapped_electrons": {"of_the_highest_filled_level": "Sn with 4 O has 21% (and gains 0.75 e), In with 5 O has 10% (and gains 0.25 e)", "closest_of_those_metals": "Sn–In at 2.98 Å, against 3.59 in the perfect film"}, "H's_wavenumbers_cm⁻¹": [3500, 871, 787], "film's_change": {"furthest_move": "O by 1.31 Å", "move_over_0.5_Å": "1 O and 1 Sn", "bonds_broken": "2 In–O"}, "atoms_within_3.5_Å_xyz": "H 0.00 0.00 0.00; O -0.47 0.76 -0.40; O 1.51 -0.87 -1.20; O -0.45 -1.64 1.53; In 1.02 1.18 -1.93; O 0.80 1.36 2.05; O -1.85 -1.47 -1.05; In -2.36 -0.79 0.76; Sn -0.31 2.53 0.81; O -1.89 0.81 2.01; In -0.11 -2.21 -1.85; In 2.39 -1.89 0.29; In -0.35 -0.21 3.04; O 2.65 2.09 -0.46; O 0.16 -0.67 -3.37", "formation_energy_eV": {"r²SCAN": 1.23, "HSE06": 0.98, "DD-PBE0": 0.72, "HISS": 0.66}, "notes": ["Here, in r²SCAN, the highest filled level lies over the conduction edge or within 0.3 eV of it, so in a larger cell the band may take its electrons."]}], "that_level_with_the_lower_of_H⁻_and_a_hydroxyl_beside_two_trapped_electrons_eV": {"r²SCAN": 1.38, "HSE06": 1.35, "DD-PBE0": 1.07, "HISS": 1.05, "HSE06, relaxed": 1.3}, "methods_agree_on_that_one's_sign": true, "note_on_it": "In r²SCAN it rests on a shallow trap, whose electrons the band may take in a larger cell.", "notes": ["The defect was undone at 38 minima of charge +1, and the film gained under 0.05 eV at each."], "run_times": ["rough r²SCAN relaxations of a search, in our DFT code, 170 runs (155 to 156 atoms): 73 to 3,135 s each on 4 vCPUs (AMD EPYC, Intel Xeon).", "r²SCAN single points at the search's sites, with the search for lower states, in our DFT code, 4 runs (156 atoms): 3,226 to 3,656 s each on 8 vCPUs (AMD EPYC, Intel Xeon).", "r²SCAN relaxation and single point, in our DFT code, 12 runs (155 to 156 atoms): 154 to 491 s each on 8 vCPUs (AMD EPYC, Intel Xeon).", "single points in HSE06, DD-PBE0, HISS, with the search for lower states, in our DFT code, 26 runs (155 to 156 atoms): 35 to 54 s each on one H100.", "HSE06 relaxation and single point, in our DFT code, 10 runs (155 to 156 atoms): 21 to 35 s each on one H100.", "single points in r²SCAN, HSE06, DD-PBE0, HISS, with the search for lower states, in our DFT code (155 atoms): 3,739 s on 32 vCPUs (Intel Xeon).", "single points in HSE06, with the search for lower states, in our DFT code (155 atoms): 35 s on one H100.", "the whole cell's rough r²SCAN force constants, by finite differences, in our DFT code, 11 runs (156 atoms): 1,694 to 6,684 s each on 16 vCPUs (AMD EPYC, Intel Xeon).", "r²SCAN saddle search and single point, in our DFT code, 16 runs (156 atoms): 162 to 463 s each on 8 vCPUs (AMD EPYC, Intel Xeon).", "HSE06 saddle search and single point, in our DFT code, 15 runs (156 atoms): 27 to 88 s each on one H100.", "HSE06 saddle search and single point, in our DFT code (156 atoms): 1,734 s on 16 vCPUs (Intel Xeon).", "the whole cell's rough r²SCAN force constants, by finite differences, in our DFT code, 8 runs (156 atoms): 121 to 153 s each on one H100.", "the molecule H₂ in each method, in our DFT code (2 atoms): 97 s on 8 vCPUs (AMD EPYC).", "r²SCAN force constants by finite differences, in our DFT code, 8 runs (156 atoms): 343 to 676 s each on 8 vCPUs (AMD EPYC, Intel Xeon)."]}